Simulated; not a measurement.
{"formula": "Sc2WO6", "space_group": "P4_2/mnm", "property": "point defect", "of": {"defect": "F on O's site", "site": ["O", "4f", 0.2875, 0.2875, 0]}, "method": {"name": "HSE06 supercell at one k-point, with the atoms held where r²SCAN left them after a search in PBEsol, and corrected for its size", "program": "VASP 6.6.1, with our DFT code for the band gap and the permittivities, and pydefect 0.10.1 for the correction"}, "notes": ["Only the nearest neighbours are listed, so longer bonds may be left out.", "In such a compound of W, HSE06's gap may be too wide as well as too narrow, and the levels' depths err with it.", "The remaining notes are on the crystal's structure and ground state.", "The gap in r²SCAN is typically 20 to 30% too narrow, by our tests.", "With spin–orbit coupling a gap in r²SCAN is usually too narrow, so it needn't be nearer the real one than the gap without."], "caution": "Some of these results are doubtful; see the notes after them.", "values": {"host_band_gap_eV": 3.93, "stable_charges": [1, 0], "further_charges_may_be_stable": true, "transition_levels": [{"charges": "+1/0", "above_valence_band_eV": 3.31, "below_conduction_band_eV": 0.62}]}, "structure": {"cell": {"a": 4.755, "c": 9.333}, "sites": [["Sc", "4e", 0, 0, 0.3336], ["W", "2a", 0, 0, 0], ["O", "4f", 0.2875, 0.2875, 0], ["O", "8j", 0.3102, 0.3102, 0.347]], "relaxed_in": "r²SCAN", "starting_structure": "a calculated one from the Alexandria database"}, "ground_state": {"method": "r²SCAN", "program": "our DFT code", "energy_above_hull_meV_per_atom": 9, "magnetic_order": "none"}, "notes_on_the_results": {"notes": ["Charges from +1 to −1 were calculated, in a supercell of 72 atoms whose images lie 9.5 Å apart. There, at one mean-value k-point, away from Γ, VASP relaxed eleven defect structures with PBEsol, and then, with r²SCAN, the best at each charge that the defect held. A relaxation stops, often at its first step in the second functional, once it is predicted to gain under 4 meV more in the first or 8 meV in the second, and that gain is counted. One that runs out of steps may have up to 50 meV left. The size correction (after Kumagai and Oba) uses a static permittivity of 34. Of two sites it is on the one that is lowest at a charge of +1, by 0.22 eV in PBEsol. Its other charges were started only there, and on another site its levels may differ.", "VASP then ran HSE06 on two of the defect's structures and on the perfect cell, with the atoms held. Those are the states that were stable in r²SCAN or might become so, and the hybrid hasn't tested any other charge. The valence-band top is the perfect cell's highest level, moved by r²SCAN's step from its k-point to the true top, and the gap of 3.9 eV is HSE06's by our DFT code. These values leave out spin–orbit coupling, which narrows the ground state's gap by 0.10 eV.", "As the Fermi level rises through the gap, the defect's charge goes from +1 to 0. (+1/0) lies 3.31 eV above the valence-band top and 0.62 eV below the conduction-band bottom. No negative state was found to be stable in the gap (but no starting structure put a second electron into the first one's distortion).", "Counting from the valence-band top, the study from r²SCAN's energies, in the same gap, has (+1/0) at 3.18 eV. That study's energy at a charge of 0 isn't plain r²SCAN's, whose self-interaction tends to spread a carrier. The trapped electron's energy is taken from its orbital, as calculated in the same structure without that carrier.", "At a charge of +1, it has 2 Sc at 2.16 Å and 1 W at 2.21 Å, where O had 1 W at 1.93 Å and 2 Sc at 2.11 Å. At a charge of 0, with one unpaired electron and 79% of the atoms' spin on one W, it has 2 Sc at 2.14 to 2.18 Å and 1 W at 2.22 Å, where O had 1 W at 1.93 Å and 2 Sc at 2.11 Å.", "With self-interaction taken out, the study in r²SCAN traps an electron 0.75 eV from the conduction-band bottom, at a charge of 0. Methods can differ by half an eV or more on such a carrier, even on one structure.", "At a charge of −1 the extra electrons spread widely from each of the search's usual starting structures that settled in PBEsol, whose conduction band lies too low. So four distorted starting structures were relaxed again at a k-point where that band lies 0.12 eV higher. None gave a settled structure with those electrons localised in the gap. A DX centre isn't ruled out.", "The remaining notes are on the crystal's structure and ground state.", "The crystal lies 9 meV per atom above another structure of this formula, one built by analogy with a form of Sc₂TeO₆, in space group P321."], "on_the_method": {"known_error": "Twenty donors' levels were 0.13 eV from measured ones on average, but the eight deeper than 0.1 eV were 0.3 off and the worst 1.2."}}, "run_times": {"this_property": ["Our DFT code, r²SCAN single point (18 atoms, 75 k-points): 6 s on 4 vCPUs (AMD EPYC).", "Our DFT code, HSE06 single point with band energies (18 atoms, 75 k-points, bands at 3 k-points): 92 s on 16 vCPUs (AMD EPYC).", "Our DFT code, r²SCAN single point with band energies (18 atoms, 108 k-points, bands at 4 k-points): 9 s on 4 vCPUs (AMD EPYC).", "Our DFT code, r²SCAN DFPT Γ-point phonons, permittivity and Born charges with their ground state (18 atoms, 64 k-points, further k-points of its own for the field's response): 36 s on 16 vCPUs (AMD EPYC).", "pydefect, finite-size charge corrections, 17 runs: 3 to 5 s each on 4 vCPUs (AMD EPYC), summing to 58 s.", "Its runs, timed or not, include those on the perfect crystal, and the semilocal search for the defect's structures."]}}